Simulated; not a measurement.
{"formula": "La6SbAs3Te2", "space_group": "C2/m", "property": "Bader charges", "method": {"name": "r²SCAN+rVV10, with Bader's analysis of the density", "program": "our DFT code", "known_error": "In our tests on over 100 crystals, our DFT code's and VASP's mean charges of an element differed by 0.01 e in the median, and by about 0.3 e at most, in perchlorates, where our DFT code's match a calculation with all the electrons."}, "notes": ["A Bader charge is not an oxidation state: in a salt it's usually smaller, and in an alloy it also counts how the atoms share the space.", "Our own script averages the atoms' charges, and gives any maximum of the density on a bond between two like atoms of a non-metal or metalloid to those atoms.", "Electrons between the atoms, as in an electride, count as an atom's unless the density has a maximum there.", "The values leave out spin–orbit coupling."], "values": {"mean_charges_e": {"La": 1.61, "Sb": -1.63, "As": -1.77, "Te": -1.34}, "mean_basin_volumes_Å3": {"La": 23.8, "Sb": 43.4, "As": 36.3, "Te": 42.4}}, "structure": {"cell": {"a": 19.57, "b": 4.449, "c": 8.996, "beta": 104.19}, "sites": [["La", "4i", 0.1604, 0, 0.5976], ["La", "4i", 0.1699, 0, 0.0691], ["La", "4i", 0.4953, 0, 0.2572], ["Sb", "2a", 0, 0, 0], ["As", "2c", 0, 0, 0.5], ["As", "4i", 0.3325, 0, 0.167], ["Te", "4i", 0.3323, 0, 0.6646]], "relaxed_in": "r²SCAN+rVV10", "starting_structure": "a calculated one from the Alexandria database"}, "ground_state": {"method": "r²SCAN+rVV10", "program": "our DFT code", "energy_above_hull_meV_per_atom": 4, "magnetic_order": "none"}, "run_times": {"this_property": ["Our DFT code, r²SCAN+rVV10 single point with Bader charges (12 atoms, 270 k-points): 31 s on 16 vCPUs (AMD EPYC)."]}}